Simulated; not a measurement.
{"material": "amorphous SiO₂/largely crystalline HfO₂ with an oxide layer of 75% Ti and 25% Bi", "family": "dipole layers between amorphous silica and largely crystalline hafnia", "design": {"dopant": "Ti", "codopant": "Bi", "share": 25}, "added_cations_1e14_per_cm2": {"Bi": 1.81, "Ti": 5.44}, "method": "Learned potentials made this structure. NEP89 quenched the two films, and PET-MAD relaxed them, and then, with every mass set to 25 u, melted the middle of the stack at 5000 K, held it at 3200 K for 4.5 ps, cooled it to 1400 K in 9 ps and then to 100 K, and relaxed it. r²SCAN at 500 eV (PAW, Γ point, dipole correction) then relaxed it for up to 12 steps, towards 0.12 eV/Å. Atoms tagged 0 stayed where the potentials put them, and those tagged 2 moved as one body. The undoped stacks' and crystalline oxides' values were calculated beforehand in the DFT code, with the same PAW files. A threshold shift is the vacuum step of a blank, which is the same stack with a layer of HfO₂, less this stack's.", "check_against_measurements": "This method missed its check: for six elements, differences between mean shifts were 0.32 V off, where 0.25 was allowed and predicting no change gives 0.44. That supports a large change's direction, and not its size. The other quantities are unchecked. No measured shift was compared for Bi. Measured with Ti alone, in other stacks: about +0.25 V for 1 nm of its oxide (Maeng et al., Applied Physics Letters 96, 082905, 2010).", "limits": "There is no silicon channel, gate metal or fixed charge, and the layer was put at the interface by hand. The potentials have no explicit long-range electrostatics. PET-MAD's energies favour large dipoles more than r²SCAN's do, so it probably exaggerates differences between layers. The slab's free faces can set its gap. The melt's height is fixed by an assumed volume for each oxide, which the added thickness mostly repeats.", "note": "This is one small glass. Its step scatters from glass to glass by 0.6 to 1.2 V, depending on the layer, so only the mean of many is a prediction. A state's shares are as the DFT code divides it among the atoms, and another division would give other shares.", "zero_of_the_shifts": "The blank only adds HfO₂ to HfO₂, which should shift nothing, yet its vacuum step lies 0.26 ± 0.05 V from that of the stack with no layer, for an unknown cause. So the zero of these shifts is unsure by about that much, and those from the blank were mostly more negative than the measured ones.", "threshold_shift_of_all_cells_V": {"mean": -0.28, "standard_error": 0.057, "cells": 126, "mean_from_the_stack_with_no_layer": -0.018}, "r2SCAN": {"vacuum_step_hafnia_less_silica_eV": -1.225, "slab_gap_eV": 2.883, "highest_filled_state_shares": {"O": 0.91, "Si": 0.0, "Hf": 0.04, "Ti": 0.01, "Bi": 0.04}, "lowest_empty_state_shares": {"O": 0.19, "Si": 0.01, "Hf": 0.01, "Ti": 0.79, "Bi": 0.0}, "threshold_shift_V": -0.633, "largest_force_left_eV_per_angstrom": 0.109, "dopants": {"Bi": {"effective_coordination_number": 3.43, "oxygen_bond_angstrom": 2.144, "share_of_its_oxygens_on_Si": 0.0, "share_of_its_oxygens_on_Hf": 0.83}, "Ti": {"effective_coordination_number": 4.4, "oxygen_bond_angstrom": 1.876, "share_of_its_oxygens_on_Si": 0.38, "share_of_its_oxygens_on_Hf": 0.58}}, "Si_O_Si_bridges": 42, "oxygens_on_one_Si": 12, "O_O_bonds": 0}, "structure_from_the_learned_potentials": {"cell_angstrom": [10.5, 10.5, 29.0], "elements": "O O Si O Si O O O O O Si Si O O O O O O O Si O O Si O O O O O Si O O O O Si O Si O Si O O Si O O O Si O O O Si O Si Si Si Si Si O O O O O O O O O Si Si Si Si O Si O Si Hf O O O Hf Hf O O O O O O Hf Hf O O O O O O O O O O O O O O O Hf Hf O O Hf Hf O O Hf Hf O O O Hf O O Hf Hf Hf O Hf O O O O O Hf O O Hf Hf O Hf O O O O Hf Hf O O Hf Hf O O O O Ti O O Ti Ti Ti O Ti O Ti O O O Bi O O O Bi O", "tags": "00010011011110000011101100110101000001010110010010111111110011111000000011221221212122212111122122222211211112222122112211212112221121111212111211111111111111111111111", "positions_angstrom": [[3.497, 2.172, 6.219], [4.709, 10.22, 8.546], [0.591, 2.062, 8.581], [7.55, 2.686, 9.24], [2.102, 1.363, 6.229], [1.678, 7.81, 5.122], [0.782, 2.07, 10.167], [2.824, 3.536, 11.002], [9.574, 1.588, 8.238], [8.445, 0.816, 10.615], [6.771, 4.011, 9.686], [10.374, 5.467, 11.85], [5.393, 3.581, 10.393], [1.025, 2.388, 5.564], [9.637, 4.157, 6.312], [4.038, 8.484, 5.774], [7.383, 0.137, 8.188], [5.687, 0.768, 6.379], [4.697, 8.094, 10.757], [4.189, 4.363, 11.094], [10.355, 5.94, 10.269], [10.448, 8.305, 8.854], [4.577, 1.002, 9.55], [7.375, 5.103, 10.746], [1.365, 6.654, 7.502], [8.922, 6.267, 7.933], [8.966, 6.207, 12.43], [2.308, 7.767, 9.774], [2.509, 8.99, 5.88], [6.51, 7.661, 15.059], [2.26, 10.498, 5.354], [3.111, 1.042, 10.203], [4.19, 7.248, 8.15], [8.236, 1.189, 9.056], [9.948, 6.637, 5.587], [6.011, 10.142, 7.521], [7.526, 5.428, 5.892], [3.828, 7.217, 9.732], [5.747, 3.474, 6.294], [4.872, 9.542, 12.843], [4.978, 2.168, 6.834], [1.109, 5.933, 12.777], [10.259, 3.871, 12.138], [4.911, 2.234, 8.477], [9.001, 5.64, 6.441], [6.666, 7.394, 12.223], [5.216, 6.1, 6.254], [1.629, 1.094, 7.778], [8.103, 1.277, 12.153], [0.963, 3.523, 7.941], [5.134, 8.02, 12.327], [9.537, 6.986, 9.259], [5.551, 0.468, 12.485], [2.169, 2.064, 11.008], [7.739, 6.555, 11.362], [3.918, 5.727, 10.315], [4.751, 4.47, 12.619], [9.503, 1.115, 12.931], [6.573, 4.87, 8.347], [2.074, 9.091, 7.432], [5.081, 1.762, 13.359], [5.517, 0.81, 10.863], [7.118, 0.161, 12.782], [1.8, 1.686, 12.524], [3.595, 3.752, 16.279], [6.244, 4.941, 6.74], [4.938, 7.596, 6.782], [1.471, 7.997, 8.427], [6.199, 8.6, 7.054], [1.042, 6.544, 5.903], [1.518, 5.007, 5.619], [0.704, 3.779, 6.339], [10.008, 9.178, 19.567], [9.949, 5.17, 15.092], [6.341, 6.49, 22.063], [9.841, 3.967, 21.874], [6.51, 3.805, 19.762], [8.091, 5.374, 22.356], [8.087, 9.254, 23.809], [8.146, 5.143, 20.237], [6.341, 3.965, 21.872], [3.477, 4.542, 17.788], [2.841, 6.489, 22.065], [8.456, 6.871, 16.591], [4.59, 5.375, 22.355], [1.089, 0.127, 22.341], [8.094, 6.815, 23.876], [8.338, 7.958, 19.51], [9.84, 1.246, 22.055], [9.476, 4.882, 18.028], [6.375, 5.175, 18.288], [8.448, 2.349, 16.831], [6.225, 7.736, 18.007], [4.588, 9.255, 23.813], [4.591, 6.814, 23.878], [1.12, 5.089, 20.158], [6.338, 9.218, 21.86], [4.589, 4.001, 23.824], [9.841, 6.492, 22.054], [4.588, 1.559, 23.87], [9.841, 9.221, 21.858], [6.341, 7.964, 23.446], [8.384, 6.626, 14.69], [4.532, 4.866, 20.134], [2.841, 9.215, 21.859], [2.81, 8.875, 19.777], [9.98, 3.869, 19.752], [3.117, 2.054, 19.169], [4.374, 7.052, 13.376], [1.09, 5.375, 22.354], [9.841, 7.962, 23.44], [1.091, 4.001, 23.826], [1.09, 1.558, 23.872], [5.948, 2.227, 18.686], [2.841, 7.964, 23.446], [2.84, 1.242, 22.054], [0.981, 2.521, 20.337], [9.942, 3.511, 16.489], [9.841, 2.708, 23.453], [6.34, 2.708, 23.452], [7.977, 10.388, 20.17], [4.431, 0.897, 18.018], [8.089, 4.001, 23.828], [6.877, 5.144, 14.219], [2.839, 3.965, 21.87], [2.598, 10.326, 18.222], [1.638, 6.981, 15.413], [4.589, 0.126, 22.34], [1.086, 6.814, 23.876], [6.34, 1.242, 22.057], [7.915, 1.132, 18.376], [4.583, 6.353, 18.332], [8.09, 1.559, 23.874], [2.707, 3.897, 19.742], [1.172, 10.432, 20.277], [4.731, 9.816, 16.42], [2.977, 7.644, 18.072], [1.089, 9.254, 23.812], [8.061, 6.328, 18.382], [8.09, 0.128, 22.34], [6.281, 10.302, 18.216], [1.022, 7.995, 19.872], [6.295, 9.02, 19.782], [2.84, 2.708, 23.45], [2.254, 4.238, 15.449], [9.948, 0.557, 18.528], [4.609, 7.686, 19.963], [8.276, 2.667, 19.679], [1.258, 1.309, 18.986], [8.288, 7.498, 10.164], [4.587, 10.291, 20.118], [0.229, 2.397, 13.157], [6.274, 8.946, 16.511], [1.229, 5.551, 14.618], [3.798, 2.179, 16.595], [5.275, 6.169, 14.755], [4.853, 4.151, 15.257], [5.914, 3.455, 13.569], [7.857, 9.986, 16.481], [0.223, 2.512, 14.908], [7.38, 2.722, 12.553], [2.253, 8.749, 16.454], [0.644, 2.929, 17.981], [9.364, 8.279, 14.358], [4.512, 6.555, 16.288], [9.732, 9.878, 15.592], [0.176, 8.853, 17.298]]}, "structure_after_r2SCAN": {"cell_angstrom": [10.5, 10.5, 29.0], "elements": "O O Si O Si O O O O O Si Si O O O O O O O Si O O Si O O O O O Si O O O O Si O Si O Si O O Si O O O Si O O O Si O Si Si Si Si Si O O O O O O O O O Si Si Si Si O Si O Si Hf O O O Hf Hf O O O O O O Hf Hf O O O O O O O O O O O O O O O Hf Hf O O Hf Hf O O Hf Hf O O O Hf O O Hf Hf Hf O Hf O O O O O Hf O O Hf Hf O Hf O O O O Hf Hf O O Hf Hf O O O O Ti O O Ti Ti Ti O Ti O Ti O O O Bi O O O Bi O", "tags": "00010011011110000011101100110101000001010110010010111111110011111000000011221221212122212111122122222211211112222122112211212112221121111212111211111111111111111111111", "positions_angstrom": [[3.497, 2.172, 6.219], [4.709, 10.22, 8.546], [0.591, 2.062, 8.581], [7.551, 2.679, 9.254], [2.102, 1.363, 6.229], [1.678, 7.81, 5.122], [0.82, 2.086, 10.162], [2.86, 3.545, 11.042], [9.574, 1.588, 8.238], [8.499, 0.792, 10.596], [6.775, 4.008, 9.684], [10.422, 5.475, 11.766], [5.401, 3.588, 10.403], [1.025, 2.388, 5.564], [9.637, 4.157, 6.312], [4.038, 8.484, 5.774], [7.383, 0.137, 8.188], [5.687, 0.768, 6.379], [4.739, 8.134, 10.683], [4.215, 4.394, 11.115], [10.372, 5.923, 10.189], [10.448, 8.305, 8.854], [4.602, 1.004, 9.54], [7.405, 5.095, 10.727], [1.365, 6.654, 7.502], [8.922, 6.267, 7.933], [9.02, 6.217, 12.347], [2.311, 7.775, 9.774], [2.509, 8.99, 5.88], [6.602, 7.654, 14.897], [2.26, 10.498, 5.354], [3.148, 1.044, 10.205], [4.19, 7.248, 8.15], [8.236, 1.189, 9.056], [9.948, 6.637, 5.587], [6.011, 10.142, 7.521], [7.526, 5.428, 5.892], [3.828, 7.228, 9.724], [5.747, 3.474, 6.294], [4.912, 9.585, 12.771], [4.978, 2.168, 6.834], [1.18, 6.003, 12.619], [10.339, 3.887, 12.097], [4.911, 2.234, 8.477], [9.001, 5.64, 6.441], [6.686, 7.397, 12.165], [5.216, 6.1, 6.254], [1.629, 1.094, 7.778], [8.174, 1.263, 12.13], [0.963, 3.523, 7.941], [5.167, 8.067, 12.25], [9.541, 6.992, 9.236], [5.607, 0.506, 12.437], [2.212, 2.071, 10.997], [7.762, 6.554, 11.316], [3.933, 5.746, 10.321], [4.807, 4.55, 12.621], [9.565, 1.076, 12.917], [6.573, 4.87, 8.347], [2.074, 9.091, 7.432], [5.144, 1.811, 13.29], [5.585, 0.832, 10.817], [7.162, 0.171, 12.757], [1.856, 1.646, 12.501], [3.708, 3.74, 16.077], [6.244, 4.941, 6.74], [4.938, 7.596, 6.782], [1.471, 7.997, 8.427], [6.199, 8.6, 7.054], [1.042, 6.544, 5.903], [1.518, 5.007, 5.619], [0.704, 3.779, 6.339], [10.11, 9.191, 19.302], [10.038, 5.172, 14.907], [6.434, 6.496, 21.816], [9.934, 3.973, 21.626], [6.598, 3.819, 19.517], [8.183, 5.38, 22.108], [8.179, 9.26, 23.562], [8.23, 5.163, 19.998], [6.433, 3.971, 21.625], [3.562, 4.538, 17.562], [2.933, 6.495, 21.818], [8.622, 6.985, 16.426], [4.683, 5.381, 22.108], [1.182, 0.133, 22.094], [8.186, 6.821, 23.628], [8.417, 7.987, 19.299], [9.932, 1.252, 21.808], [9.528, 4.91, 17.802], [6.465, 5.188, 18.047], [8.492, 2.381, 16.584], [6.311, 7.741, 17.778], [4.68, 9.261, 23.566], [4.683, 6.82, 23.632], [1.21, 5.099, 19.914], [6.43, 9.224, 21.613], [4.681, 4.007, 23.578], [9.933, 6.498, 21.806], [4.681, 1.565, 23.623], [9.933, 9.227, 21.611], [6.434, 7.97, 23.199], [8.492, 6.668, 14.542], [4.622, 4.879, 19.892], [2.933, 9.221, 21.612], [2.899, 8.885, 19.54], [10.066, 3.895, 19.518], [3.192, 2.056, 18.942], [4.381, 7.108, 13.277], [1.182, 5.381, 22.107], [9.933, 7.968, 23.194], [1.184, 4.007, 23.579], [1.182, 1.564, 23.625], [6.03, 2.237, 18.455], [2.933, 7.97, 23.199], [2.932, 1.248, 21.807], [1.069, 2.53, 20.106], [9.985, 3.552, 16.298], [9.933, 2.714, 23.206], [6.432, 2.714, 23.205], [8.067, 10.416, 19.927], [4.522, 0.899, 17.805], [8.181, 4.007, 23.581], [6.997, 5.157, 14.088], [2.931, 3.971, 21.623], [2.678, 10.332, 17.968], [1.676, 6.976, 15.292], [4.681, 0.132, 22.093], [1.178, 6.82, 23.629], [6.432, 1.248, 21.81], [7.996, 1.149, 18.139], [4.672, 6.36, 18.124], [8.182, 1.565, 23.627], [2.787, 3.902, 19.503], [1.255, 10.441, 20.023], [4.823, 9.826, 16.207], [3.077, 7.663, 17.842], [1.181, 9.26, 23.565], [8.13, 6.362, 18.167], [8.182, 0.134, 22.093], [6.378, 10.305, 17.986], [1.112, 8.007, 19.63], [6.397, 9.028, 19.544], [2.932, 2.714, 23.203], [2.436, 4.257, 15.169], [10.034, 0.584, 18.278], [4.708, 7.7, 19.745], [8.366, 2.695, 19.416], [1.338, 1.333, 18.751], [8.288, 7.506, 10.124], [4.669, 10.312, 19.862], [0.292, 2.385, 13.092], [6.382, 8.985, 16.298], [1.33, 5.564, 14.44], [3.854, 2.163, 16.38], [5.364, 6.174, 14.569], [5.046, 4.119, 15.165], [6.019, 3.48, 13.506], [7.959, 10.026, 16.257], [0.382, 2.498, 14.83], [7.485, 2.721, 12.502], [2.349, 8.776, 16.232], [0.719, 2.978, 17.77], [9.433, 8.32, 14.135], [4.578, 6.54, 16.08], [9.835, 9.911, 15.372], [0.283, 8.886, 17.078]]}, "run_times": ["melt and quench of 2 cells with the learned potential PET-MAD, 64 runs (167 atoms): 2,158 to 6,281 s each on 4 vCPUs (AMD EPYC, Intel Xeon).", "r²SCAN relaxation, 128 runs (167 atoms): 103 to 1,185 s each on 16 vCPUs (AMD EPYC, Intel Xeon).", "HSE06 single point, 4 runs (167 atoms): 488 to 725 s each on 16 vCPUs (AMD EPYC, Intel Xeon)."]}